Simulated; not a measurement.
{"formula": "Bi2OSe2", "space_group": "P4/nmm", "property": "electric field gradients and quadrupole couplings", "method": {"name": "r²SCAN+rVV10", "program": "dft", "known_error": "In our tests on 74 crystals, 83 quadrupole couplings of various elements lay typically 10% from the measured ones, and within 25% four times in five, though small ones can be far off."}, "notes": ["The gradients are for atoms at rest. Vzz is the tensor's principal value of largest size. A coupling is the size of eQVzz/h, for the isotope's tabulated quadrupole moment Q (Stone, IAEA, INDC(NDS)-0833, 2021, and for Bi arXiv:2503.19488). A site's number counts its element's sites in the structure's order. The gradients are calculated with harder PAW data than usual, which can change the gradients at elements other than Bi by about a tenth.", "Spin–orbit coupling is left out, which can move the gradients at and beside Bi. In our tests it moved some heavy elements' by next to nothing, and Bi's in Bi₂Se₃ by over half.", "The remaining notes are on the crystal's structure and ground state.", "The ground state's two gaps alone don't show whether spin–orbit coupling has inverted the bands.", "Without spin–orbit coupling, the gap in r²SCAN+rVV10 of a compound of Pb, Bi or Po can be far wider than the real one, as it is in PbTe and Bi₂Te₃.", "With spin–orbit coupling a gap in r²SCAN+rVV10 is usually too narrow, unless the bands are inverted, so it needn't be nearer the real one than the gap without."], "structure": {"origin_choice": 2, "cell": {"a": 4.04, "c": 14.621}, "sites": [["Bi", "2c", 0.25, 0.25, 0.0835], ["Bi", "2c", 0.25, 0.25, 0.6365], ["O", "2a", 0.75, 0.25, 0], ["Se", "2c", 0.25, 0.25, 0.3999], ["Se", "2c", 0.25, 0.25, 0.8168]], "relaxed_in": "r²SCAN+rVV10", "starting_structure": "a calculated one from the Materials Project"}, "values": {"sites": {"Bi1": {"Vzz_1e21_V_per_m2": -5.01, "asymmetry": 0.0, "Vzz_axis": "along c", "isotope": "209Bi", "quadrupole_coupling_size_MHz": 51.1, "highest_NQR_line_MHz": 8.52}, "Bi2": {"Vzz_1e21_V_per_m2": -32.1, "asymmetry": 0.0, "Vzz_axis": "along c (towards a neighbouring Se)", "isotope": "209Bi", "quadrupole_coupling_size_MHz": 327, "highest_NQR_line_MHz": 54.6}, "O": {"Vzz_1e21_V_per_m2": -1.92, "asymmetry": 0.0, "isotope": "17O", "quadrupole_coupling_size_MHz": 1.19, "highest_NQR_line_MHz": 0.357}, "Se1": {"Vzz_1e21_V_per_m2": -22.6, "asymmetry": 0.0}, "Se2": {"Vzz_1e21_V_per_m2": 22.3, "asymmetry": 0.0}}}, "ground_state": {"method": "r²SCAN+rVV10", "program": "dft", "energy_above_hull_meV_per_atom": 32, "magnetic_order": "none"}, "notes_on_the_results": {"notes": ["By Löwdin's projections, Bi1's p orbital along the axis of Vzz holds 0.62 electrons, and the two across it 0.59 each on average; Bi2's p orbital along the axis of Vzz holds 0.82 electrons, and the two across it 0.77 each on average. These counts move charge from anions to cations, so they compare only between sites with like neighbours, and to about 0.03 electron. In our tests an imbalance of under 0.2 electron followed the gradient poorly."]}, "run_times": {"this_property": ["r²SCAN+rVV10 single point with electric field gradients (10 atoms, 243 k-points, 800 eV cutoff): 33 s on 4 vCPUs (AMD EPYC).", "r²SCAN+rVV10 single point (10 atoms, 243 k-points): 20 s on 4 vCPUs (AMD EPYC).", "Together these used 3.5 vCPU-minutes."]}}